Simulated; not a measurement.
{"formula": "FeHfF6", "space_group": "Immm", "property": "refractive index and optical absorption", "method": {"name": "r²SCAN+U by independent particles, moved to HSE06's gap, without excitons, local fields, phonons or spin–orbit coupling", "program": "dft", "known_error": "We have no test on magnets, and in our tests on 54 other crystals with direct gaps over 1.2 eV, it missed the refractive index measured below the gap by 3% on average."}, "notes": ["In a magnet one shift for all transitions is crude, and those within an ion's own shell, which colour many such crystals, are missing.", "The onsets share the error of HSE06's gap. In our tests on 44 magnetic insulators of 3d metals, HSE06 missed the measured gap, mostly an edge of absorption, by 0.7 eV on average, and was usually too wide.", "The remaining notes are on the crystal's structure and ground state.", "In our tests on five chlorides and bromides, the gap in r²SCAN with a U was up to 1.5 eV too narrow. We have tested no fluoride, whose gap may be several eV too narrow.", "r²SCAN+U can choose the wrong magnetic order, or give one to a crystal that really has none.", "With a U, an order of the d orbitals can distort a crystal far more than it really does."], "caution": "Some of these results are doubtful; see the notes after them.", "structure": {"cell": {"a": 5.663, "b": 5.811, "c": 8.168}, "sites": [["Fe", "2a", 0, 0, 0], ["Hf", "2c", 0.5, 0.5, 0], ["F", "4i", 0, 0, 0.2558], ["F", "8n", 0.2501, 0.2562, 0]], "relaxed_in": "r²SCAN+U (U = 2.5 eV on Fe)", "starting_structure": "a calculated one from the Materials Cloud three-dimensional crystals database, as copied in the data set Massive Atomic Diversity"}, "values": {"refractive_index_at_long_wavelengths": 1.44, "electronic_permittivity": 2.08, "refractive_index_at_589_nm": 1.45, "refractive_index_at_589_nm_by_polarisation": {"along a": 1.45, "along b": 1.45, "along c": 1.46}, "birefringence_at_long_wavelengths": 0.009, "birefringence_at_589_nm": 0.01, "abbe_number": 62, "onset_of_direct_absorption_at_1_per_μm_eV": 4.36, "onset_above_band_gap_eV": 0.29, "onset_of_direct_absorption_at_10_per_μm_eV": 5.32, "direct_absorption_at_589_nm_per_μm": 0, "efficiency_of_an_ideal_solar_cell_0.5_μm_thick_by_direct_absorption_percent": 0.0}, "ground_state": {"method": "r²SCAN+U", "program": "dft", "energy_above_hull_meV_per_atom": 17, "magnetic_order": "antiferromagnetic"}, "notes_on_the_results": {"notes": ["Every transition is moved up by 0.76 eV, which makes the least direct gap 4.10 eV, as in HSE06. The band gap in HSE06 is 4.07 eV, and without phonons nothing is absorbed between the two.", "The transition across r²SCAN+U's least direct gap is forbidden or nearly so: its Kane energy 2|p|²/m is under 0.01 eV. No transition at that point up to 3.0 eV higher has a mean Kane energy of 1 eV.", "Some polarisation reaches 1 per μm at 4.32 eV, but from 4.42 to 5.19 eV none does, and only at 5.28 eV do they all. By axis, it is first reached at 5.22 eV along a, 5.28 eV along b and 4.33 eV along c.", "Up to 11 eV, the mean ε₂, smoothed, has peaks of 0.58 at 5.4 eV, 0.54 at 7.6 eV, 1.4 at 9.0 eV and 4.4 at 10.1 eV.", "The order of its spins splits polarisations that the given structure makes alike, so the spread of the onsets is unsure, and the birefringence may owe something to that order.", "A weaker band lies below the main absorption, and the onset at 1 per μm may be either's.", "The remaining notes are on the crystal's structure and ground state.", "The crystal's relaxation began in space group Fm-3m with 8 atoms in the primitive cell, and didn't keep that symmetry."]}, "run_times": {"this_property": ["HSE06 single point (16 atoms, 24 k-points, spin-polarised): 12 min on 16 vCPUs (Intel Xeon).", "r²SCAN+U single point with independent-particle optics, 2 runs (16 atoms, 192 k-points, spin-polarised): 29 s (1 k-point for the optics, 48 empty bands) and 14 min (75 empty bands) on 16 vCPUs.", "Together these used 7.0 vCPU-hours."]}}